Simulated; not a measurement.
{"material": "amorphous Hf₇₁Al₁₉Zr₁₀ oxynitride with 22% N", "family": "amorphous high-κ oxides", "design": {"base": "Hf", "second": "Al", "second_percent": 19, "third": "Zr", "third_percent": 10, "fourth": null, "fourth_percent": 0, "nitrogen": 22}, "nominal_atomic_percent": {"Al": 7.0, "Hf": 26.14, "N": 13.9, "O": 49.28, "Zr": 3.68}, "method": "One cell of this glass, which learned potentials quenched from the melt and DFT then relaxed. One cell's values scatter about the glass's. Springs kept the hot anions from pairing. So fast a quench leaves more disorder than a real glass has, and the composition may really crystallise or unmix. VASP then calculated the cells in r²SCAN+rVV10 at one k-point, without spin. A cell counts as relaxed if no force is over 0.15 eV/Å. A learned potential proposes how the ions follow a strain or a field, and directions in which it slides are pinned. That can leave one cell's modulus a fifth too high. The moduli are Voigt's averages, an upper bound. Neighbours are counted within 1.32 times the cation's usual distance to its three nearest anions, and their means are over the cations. The mean bond length averages each kind of bond's median. The formation energy is from the elements' crystals and molecules, whose runs had their own cutoff and k-meshes, with no correction. The electrons' responses are plain r²SCAN's. The spectrum is of independent electrons on a finer mesh, with the empty bands raised by HSE06's shift. Tauc's line is fitted where α is 30,000 to 200,000 per cm, and no gap is given where it ends well below the cells' lowest transitions. The index is at 633 nm, from ε∞ in a finite field, with that spectrum's dispersion.", "check_against_measurements": {"summary": "Against measurements on dense films and bulk glasses of oxides and oxynitrides, this method's mean error, and its root-mean-square error in a change, were: density 1% low and 5% (45 cases); Young's modulus 18% low and 21% (29 cases); index 1% high and 3% (34 cases); dielectric constant κ 3% low and 37% (76 cases); Tauc gap 13% low and 23% (31 cases, and 1 with no value). Over amorphous materials of all sorts, they were 1% high and 2% for 50 bond lengths, and 1% high and 13% for 53 coordination numbers. No formation energy or thermal conductivity was compared.", "properties": {"density": {"bar": "met", "least_change_taken_as_resolved": "12%"}, "Young's modulus": {"bar": "missed, with an error in a change of 21% (23% among films), against a bar of 11% and 64% for predicting no change", "least_change_taken_as_resolved": "26%"}, "refractive index": {"bar": "missed, with an error in a change of 4.1% among films, against a bar of 3.5% and 19% for predicting no change", "least_change_taken_as_resolved": "7%"}, "dielectric constant κ": {"bar": "missed, with an error in a change of 37% (45% among films), against a bar of 15% and 90% for predicting no change", "least_change_taken_as_resolved": "57%"}, "Tauc gap": {"bar": "missed, with an error in a change of 23%, against a bar of 9% and 39% for predicting no change", "least_change_taken_as_resolved": "26%"}, "mean bond length": {"bar": "missed, with an error in a change of 2.7% among films, against a bar of 2% and 22% for predicting no change", "least_change_taken_as_resolved": "4%"}, "mean coordination number": {"bar": "missed, with an error in a change of 13% (15% among films), against a bar of 10% and 69% for predicting no change", "least_change_taken_as_resolved": "17%"}}}, "atoms_in_the_cell": {"Al": 6, "Hf": 26, "N": 14, "O": 48, "Zr": 4}, "density_g_per_cm3": 8.449, "youngs_modulus_gpa": 146.922, "mean_coordination": 5.861, "mean_bond_length_angstrom": 2.086, "formation_energy_ev_per_atom": -3.146, "static_dielectric_constant": 21.123, "refractive_index": 2.223, "tauc_gap_ev": 3.761, "bulk_modulus_gpa": 126.514, "shear_modulus_gpa": 56.23, "electronic_dielectric_constant": 4.732, "hse06_gap_between_levels_at_gamma_ev": 3.996, "failures": [], "structure_from_the_learned_potential": {"cubic_cell_side_angstrom": 10.647, "positions_angstrom": {"Al": [[5.929, 7.835, 5.318], [1.9, 4.101, 3.592], [2.146, 1.632, 6.183], [4.673, 8.783, 3.297], [7.512, 3.358, 5.263], [3.074, 9.272, 5.933]], "Hf": [[6.633, 3.873, 0.534], [3.462, 0.893, 8.906], [10.474, 1.358, 9.026], [7.068, 2.18, 8.7], [9.047, 1.235, 1.453], [1.412, 10.11, 3.567], [9.064, 4.546, 2.766], [6.322, 7.478, 0.271], [10.64, 7.422, 7.172], [1.933, 6.291, 0.873], [0.816, 7.001, 4.042], [10.31, 2.107, 4.363], [8.589, 6.343, 5.31], [5.856, 9.48, 8.013], [6.949, 0.428, 4.325], [6.261, 0.129, 0.989], [8.9, 10.017, 6.674], [0.255, 4.1, 6.98], [3.319, 4.217, 8.981], [4.484, 2.265, 3.385], [1.698, 1.763, 0.99], [3.448, 9.565, 0.572], [9.438, 5.196, 9.791], [5.609, 5.371, 3.324], [4.708, 3.392, 6.157], [1.409, 9.118, 9.192]], "N": [[3.655, 9.329, 9.164], [2.071, 5.855, 2.896], [9.606, 6.415, 3.418], [8.482, 4.608, 0.91], [4.617, 8.411, 6.612], [1.634, 0.409, 9.885], [10.391, 9.7, 8.121], [7.393, 4.846, 4.177], [4.497, 5.227, 7.405], [7.234, 1.83, 0.204], [7.9, 10.39, 2.401], [9.401, 8.227, 5.753], [5.01, 8.71, 1.495], [6.125, 2.248, 4.84]], "O": [[0.466, 5.278, 0.287], [0.81, 2.021, 7.35], [3.465, 2.587, 7.591], [8.616, 1.172, 8.083], [2.442, 0.067, 1.926], [6.699, 9.454, 10.111], [1.729, 4.966, 7.979], [10.136, 3.517, 8.79], [0.449, 5.941, 5.723], [1.933, 7.866, 7.65], [6.878, 10.337, 6.363], [7.808, 8.828, 8.014], [5.911, 5.87, 1.358], [9.272, 3.417, 5.629], [5.534, 0.86, 8.363], [8.943, 0.62, 5.032], [5.346, 3.92, 9.583], [10.523, 2.195, 0.309], [9.461, 10.502, 10.562], [10.371, 7.382, 9.3], [7.702, 4.068, 9.171], [0.217, 3.678, 3.075], [4.416, 0.671, 0.169], [8.599, 2.459, 3.106], [3.578, 1.902, 5.151], [1.055, 0.737, 5.027], [5.519, 3.553, 2.202], [0.156, 0.951, 2.611], [5.551, 7.294, 9.0], [6.809, 6.62, 6.391], [3.347, 9.629, 4.113], [5.878, 9.4, 4.377], [1.787, 8.266, 0.436], [4.823, 7.121, 4.016], [7.769, 6.558, 9.602], [0.161, 8.707, 2.915], [4.199, 4.299, 4.388], [2.806, 0.082, 6.978], [6.68, 3.573, 6.943], [5.384, 0.648, 2.748], [3.286, 5.982, 10.059], [1.539, 8.553, 5.225], [8.222, 7.924, 1.009], [7.371, 7.55, 4.095], [2.657, 2.823, 2.545], [2.768, 2.714, 10.193], [9.339, 5.722, 7.402], [1.394, 3.334, 5.254]], "Zr": [[8.725, 8.397, 2.869], [3.759, 7.085, 8.043], [8.867, 8.779, 9.705], [6.545, 5.496, 8.109]]}}, "structure_relaxed_by_dft": {"cubic_cell_side_angstrom": 10.642, "positions_angstrom": {"Al": [[5.942, 7.818, 5.308], [1.917, 4.098, 3.596], [2.152, 1.639, 6.196], [4.678, 8.78, 3.301], [7.514, 3.352, 5.249], [3.076, 9.277, 5.933]], "Hf": [[6.606, 3.878, 0.526], [3.455, 0.904, 8.907], [10.455, 1.37, 9.031], [7.046, 2.194, 8.697], [9.039, 1.256, 1.458], [1.407, 10.11, 3.58], [9.071, 4.547, 2.754], [6.328, 7.473, 0.253], [10.627, 7.437, 7.181], [1.943, 6.275, 0.872], [0.832, 6.996, 4.042], [10.315, 2.111, 4.369], [8.602, 6.315, 5.31], [5.84, 9.479, 8.011], [6.935, 0.427, 4.333], [6.264, 0.126, 0.992], [8.887, 10.024, 6.672], [0.253, 4.104, 6.979], [3.314, 4.2, 8.975], [4.475, 2.251, 3.368], [1.683, 1.754, 0.998], [3.451, 9.563, 0.583], [9.429, 5.199, 9.79], [5.603, 5.368, 3.308], [4.707, 3.373, 6.138], [1.412, 9.11, 9.204]], "N": [[3.672, 9.329, 9.159], [2.086, 5.855, 2.899], [9.618, 6.414, 3.405], [8.463, 4.602, 0.902], [4.615, 8.397, 6.6], [1.624, 0.402, 9.901], [10.382, 9.67, 8.112], [7.39, 4.843, 4.161], [4.501, 5.206, 7.386], [7.233, 1.828, 0.201], [7.9, 10.389, 2.397], [9.385, 8.233, 5.745], [5.029, 8.719, 1.496], [6.108, 2.253, 4.833]], "O": [[0.459, 5.269, 0.303], [0.809, 2.023, 7.356], [3.442, 2.585, 7.57], [8.603, 1.182, 8.086], [2.438, 0.075, 1.94], [6.694, 9.44, 10.105], [1.734, 4.984, 7.968], [10.127, 3.521, 8.786], [0.405, 5.946, 5.716], [1.93, 7.858, 7.654], [6.858, 10.349, 6.364], [7.799, 8.839, 8.011], [5.894, 5.865, 1.338], [9.273, 3.449, 5.62], [5.521, 0.867, 8.363], [8.921, 0.662, 5.044], [5.35, 3.836, 9.531], [10.513, 2.207, 0.309], [9.451, 10.523, 10.544], [10.362, 7.378, 9.315], [7.698, 4.076, 9.182], [0.233, 3.675, 3.08], [4.412, 0.671, 0.179], [8.609, 2.472, 3.108], [3.57, 1.892, 5.137], [1.059, 0.746, 5.039], [5.528, 3.545, 2.209], [0.153, 0.948, 2.618], [5.541, 7.27, 8.982], [6.821, 6.62, 6.389], [3.348, 9.628, 4.109], [5.89, 9.381, 4.377], [1.803, 8.245, 0.443], [4.819, 7.112, 4.013], [7.761, 6.565, 9.59], [0.174, 8.694, 2.923], [4.191, 4.293, 4.375], [2.798, 0.084, 6.987], [6.692, 3.58, 6.925], [5.394, 0.638, 2.757], [3.301, 5.938, 10.073], [1.542, 8.553, 5.236], [8.221, 7.921, 1.003], [7.371, 7.516, 4.077], [2.66, 2.83, 2.533], [2.757, 2.71, 10.188], [9.331, 5.725, 7.416], [1.398, 3.338, 5.263]], "Zr": [[8.725, 8.38, 2.87], [3.759, 7.061, 8.003], [8.859, 8.789, 9.7], [6.558, 5.492, 8.093]]}}, "run_times": ["melt and quench on the learned potential PET-MAD-S 1.6 (with VASP's single points, to correct its pressure), 6 runs (95 to 103 atoms): 6,579 to 9,034 s each on 4 vCPUs (AMD EPYC).", "r²SCAN+rVV10 relaxation in VASP, 6 runs (95 to 103 atoms): 317 to 3,274 s each on 16 vCPUs (AMD EPYC).", "r²SCAN response to a field in VASP, 4 runs (95 to 103 atoms): 909 to 2,006 s each on 16 vCPUs (AMD EPYC, Intel Xeon).", "r²SCAN+rVV10 force constants in VASP, 4 runs (95 to 103 atoms): 506 to 704 s each on 16 vCPUs (AMD EPYC, Intel Xeon).", "r²SCAN+rVV10 elastic constants in VASP, 6 runs (95 to 103 atoms): 811 to 3,468 s each on 16 vCPUs (AMD EPYC, Intel Xeon).", "HSE06 levels in VASP, 4 runs (95 to 103 atoms): 202 to 324 s each on 16 vCPUs (AMD EPYC, Intel Xeon).", "r²SCAN optical spectrum in VASP, 4 runs (95 to 103 atoms): 682 to 920 s each on 16 vCPUs (AMD EPYC)."]}